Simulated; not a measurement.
{"formula": "Tl2SnAs2S6", "space_group": "P-3", "property": "lattice thermal conductivity", "of": {"temperature_K": 300}, "method": {"name": "the phonons' Boltzmann equation with three-phonon, four-phonon and isotope scattering, and wave-like tunnelling between branches, on forces from r²SCAN+rVV10", "program": "The DFT code, phono3py 4.13 and FourPhonon 1.3, with our own scripts for the force constants", "known_error": "In our test of r²SCAN near 300 K on 7 crystals with such strongly damped phonons, it was typically a factor of 1.4 from the measured value, and mostly too low."}, "notes": ["The conductivity is a mean over directions, for the perfect lattice as it is at 0 K, whether or not that survives to this temperature.", "The force constants were fitted to the forces in 128 randomly displaced supercells, with Born charges found by perturbation theory with r²SCAN.", "The strongest bonds set the cubic forces' share, which says little of a loosely held atom.", "The carriers' medians are weighted by the heat that each mode carries, and that of the free path needn't be the product of the other two. These medians follow whichever modes still carry the heat, so more scattering can raise them.", "The carriers' speed along a direction is only its part that way, and the figures that name no direction are of the mean.", "Branches are counted from the lowest at each wavevector.", "The phonons' mesh has 729 wavevectors, and a listed mode's share of the heat is that of all its equivalent wavevectors together. The modes nearest Γ also stand for the longer waves that the mesh misses, so their shares, and those of the lowest frequencies, depend on the mesh. The four-phonon rates are sampled at random, so the lifetime and share of a mode that is scattered mostly that way can be far off.", "Tunnelling between branches is in the conductivity, and is left out of the shares of the heat and of the medians.", "Wavevectors q are in the reciprocal axes of the conventional cell.", "The vibrations are calculated without spin–orbit coupling, which can shift them with such heavy atoms.", "The remaining notes are on the crystal's structure and ground state.", "The gap in r²SCAN+rVV10 is typically 20 to 30% too narrow, by our tests."], "caution": "Some of these results are doubtful; see the notes after them.", "structure": {"cell": {"a": 6.685, "c": 7.155}, "sites": [["Tl", "2d", "1/3", "2/3", 0.3831], ["Sn", "1a", 0, 0, 0], ["As", "2d", "1/3", "2/3", 0.9253], ["S", "6g", 0.1203, 0.3347, 0.7679]], "relaxed_in": "r²SCAN+rVV10", "starting_structure": "a measured one from the Crystallography Open Database"}, "values": {"conductivity_W_per_m_K": 0.68, "conductivity_by_axis_W_per_m_K": {"a": 0.83, "b": 0.83, "c": 0.36}, "isotopically_pure_conductivity_W_per_m_K": 0.68, "conductivity_in_100_nm_grains_W_per_m_K": 0.62, "conductivity_by_axis_within_one_100_nm_grain_W_per_m_K": {"a": 0.78, "b": 0.78, "c": 0.29}, "frequency_below_which_heat_is_carried_in_100_nm_grains_cm-1": {"50%": 62, "90%": 300}, "percent_of_heat_by_the_lowest_three_branches_in_100_nm_grains": 36, "lattice_thermal_diffusivity_mm2_per_s": 0.44, "isochoric_heat_capacity_MJ_per_m3_K": 1.52, "heat_carriers": {"median_free_path_nm": 2.5, "median_speed_km_per_s": 1.4, "median_lifetime_ps": 1.7, "percent_of_heat_capacity_that_carries_half_the_heat": 4.9}, "heat_carriers_along_the_best_direction": {"median_speed_km_per_s": 1.0, "median_lifetime_ps": 1.4, "percent_of_heat_capacity_that_carries_half_the_heat": 3.2}, "heat_carriers_along_the_worst_direction": {"median_speed_km_per_s": 1.3, "median_lifetime_ps": 11, "percent_of_heat_capacity_that_carries_half_the_heat": 0.19}, "frequency_below_which_heat_is_carried_cm-1": {"50%": 49, "90%": 271}, "percent_of_heat_by_frequency_cm-1": {"0 to 50": 51, "50 to 100": 28, "100 to 150": 8, "150 to 200": 1, "200 to 250": 1, "250 to 300": 3, "300 to 350": 6, "over 350": 3}, "percent_of_heat_by_branch": {"1": 16, "2": 17, "3": 9, "4": 2, "5": 4, "6": 1, "7 to 33": 50}, "modes_that_carry_the_most_heat": [{"branch": 2, "at": "q = (1/9, 0, 0)", "equivalent_wavevectors": 6, "frequency_cm-1": 13, "speed_km_per_s": 1.7, "lifetime_ps": 30, "percent_of_heat": 4.0}, {"branch": 1, "at": "q = (1/9, 0, 0)", "equivalent_wavevectors": 6, "frequency_cm-1": 10, "speed_km_per_s": 1.6, "lifetime_ps": 31, "percent_of_heat": 3.5}, {"branch": 3, "at": "q = (1/9, 0, 0)", "equivalent_wavevectors": 6, "frequency_cm-1": 23, "speed_km_per_s": 2.4, "lifetime_ps": 10, "percent_of_heat": 2.7}, {"branch": 1, "at": "q = (1/9, 0, 1/9)", "equivalent_wavevectors": 6, "frequency_cm-1": 14, "speed_km_per_s": 1.6, "lifetime_ps": 27, "percent_of_heat": 2.5}, {"branch": 2, "at": "q = (1/9, 0, 1/9)", "equivalent_wavevectors": 6, "frequency_cm-1": 15, "speed_km_per_s": 1.9, "lifetime_ps": 19, "percent_of_heat": 2.5}, {"branch": 1, "at": "q = (0, 1/9, 1/9)", "equivalent_wavevectors": 6, "frequency_cm-1": 15, "speed_km_per_s": 1.5, "lifetime_ps": 23, "percent_of_heat": 1.9}, {"branch": 3, "at": "q = (0, 0, 1/9)", "equivalent_wavevectors": 2, "frequency_cm-1": 14, "speed_km_per_s": 2.7, "lifetime_ps": 20, "percent_of_heat": 1.9}, {"branch": 2, "at": "q = (0, 1/9, 1/9)", "equivalent_wavevectors": 6, "frequency_cm-1": 16, "speed_km_per_s": 1.8, "lifetime_ps": 14, "percent_of_heat": 1.8}], "heat_capacity_weighted_anharmonic_linewidth_percent_of_frequency": 6.0, "that_linewidth_without_four_phonon_scattering_percent": 3.9, "cubic_forces_at_classical_thermal_displacements_percent_of_harmonic": 19, "four_phonon_percent_of_heat_carrying_phonons_scattering": 26, "tunnelling_percent_of_conductivity": 25}, "ground_state": {"method": "r²SCAN+rVV10", "program": "dft", "energy_above_hull_meV_per_atom": 0, "magnetic_order": "none"}, "notes_on_the_results": {"notes": ["The conductivity would be 35% higher without four-phonon scattering, and unchanged in the relaxation-time approximation.", "Our own correction for the longest sound waves, which phono3py's mesh samples poorly, gives 7% of the conductivity.", "The grains' walls are taken to scatter every phonon. The conductivity in grains includes 0.17 W/(m K) of tunnelling, which was calculated again with the walls' scattering added to the modes' widths. The values by axis within one grain include tunnelling.", "Tunnelling isn't calculated again for the mean values without four-phonon scattering and with one isotope of each element, but is held at 0.17 W/(m K).", "By the fitted force constants, the lowest optical mode at Γ is 34 cm⁻¹, moving the atoms mostly perpendicular to c, with 89% of its kinetic energy on Tl; and the lowest mode of the waves that double the cell, at L, is 12 cm⁻¹, moving the atoms mostly perpendicular to c, with 78% of its kinetic energy on Tl and 17% on S. Under 40 cm⁻¹ the fit can be off by tens of cm⁻¹, and can hide a weak instability. A mode can be low because its atoms are heavy, so these shares needn't show which atom is held most loosely.", "At 300 K its phonons are strongly damped. Heat then also shifts their frequencies, which is left out, and can change the value by a third or more.", "A separate calculation of its harmonic spectrum, by frozen waves, found no imaginary mode at its own wavevectors."]}, "run_times": {"this_property": ["Drawing of randomly displaced supercells: 2 s on 4 vCPUs (AMD EPYC).", "r²SCAN+rVV10 single point, 132 runs: from 7 s (44 atoms, 2×2×2 k-mesh) to 22 s (55 atoms, 12 k-points) on 16 vCPUs, summing to 29 min.", "r²SCAN DFPT permittivity and Born charges with their ground state (11 atoms, 96 k-points, further k-points of its own for the field's response): 35 s on 16 vCPUs (AMD EPYC).", "phono3py and FourPhonon, phonon Boltzmann transport with three-phonon scattering and randomly sampled four-phonon processes, after a fit of force constants to given forces (11 atoms, 729 three-phonon q-points): 3.5 min on 16 vCPUs (AMD EPYC).", "Together these used 8.8 vCPU-hours."]}}